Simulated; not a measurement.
{"material": "amorphous SiO₂/largely crystalline HfO₂ with an oxide layer of 75% Sr and 25% Te", "family": "dipole layers between amorphous silica and largely crystalline hafnia", "design": {"dopant": "Te", "codopant": "Sr", "share": 75}, "added_cations_1e14_per_cm2": {"Sr": 5.44, "Te": 1.81}, "method": "Learned potentials made this structure. NEP89 quenched the two films, and PET-MAD relaxed them, and then, with every mass set to 25 u, melted the middle of the stack at 5000 K, held it at 3200 K for 4.5 ps, cooled it to 1400 K in 9 ps and then to 100 K, and relaxed it. r²SCAN at 500 eV (PAW, Γ point, dipole correction) then relaxed it for up to 12 steps, towards 0.12 eV/Å. Atoms tagged 0 stayed where the potentials put them, and those tagged 2 moved as one body. The undoped stacks' and crystalline oxides' values were calculated beforehand in the DFT code, with the same PAW files. A threshold shift is the vacuum step of a blank, which is the same stack with a layer of HfO₂, less this stack's.", "check_against_measurements": "This method missed its check: for six elements, differences between mean shifts were 0.32 V off, where 0.25 was allowed and predicting no change gives 0.44. That supports a large change's direction, and not its size. The other quantities are unchecked. Measured with Sr alone, in other stacks: the most negative of five caps of unknown dose (Kirsch et al., Applied Physics Letters, 2008), whose shifts were 0.25 to 0.6 V in size (Sivasubramani et al., VLSI Symposium 2007). No measured shift was compared for Te.", "limits": "There is no silicon channel, gate metal or fixed charge, and the layer was put at the interface by hand. The potentials have no explicit long-range electrostatics. PET-MAD's energies favour large dipoles more than r²SCAN's do, so it probably exaggerates differences between layers. The slab's free faces can set its gap. The melt's height is fixed by an assumed volume for each oxide, which the added thickness mostly repeats.", "note": "This is one small glass. Its step scatters from glass to glass by 0.6 to 1.2 V, depending on the layer, so only the mean of many is a prediction. A state's shares are as the DFT code divides it among the atoms, and another division would give other shares.", "zero_of_the_shifts": "The blank only adds HfO₂ to HfO₂, which should shift nothing, yet its vacuum step lies 0.26 ± 0.05 V from that of the stack with no layer, for an unknown cause. So the zero of these shifts is unsure by about that much, and those from the blank were mostly more negative than the measured ones.", "threshold_shift_of_all_cells_V": {"mean": -1.175, "standard_error": 0.09, "cells": 128, "mean_from_the_stack_with_no_layer": -0.911}, "r2SCAN": {"vacuum_step_hafnia_less_silica_eV": 0.667, "slab_gap_eV": 3.188, "highest_filled_state_shares": {"O": 0.77, "Si": 0.01, "Hf": 0.02, "Sr": 0.01, "Te": 0.19}, "lowest_empty_state_shares": {"O": 0.68, "Si": 0.21, "Hf": 0.01, "Sr": 0.07, "Te": 0.02}, "threshold_shift_V": -2.284, "largest_force_left_eV_per_angstrom": 0.112, "dopants": {"Sr": {"effective_coordination_number": 4.94, "oxygen_bond_angstrom": 2.526, "share_of_its_oxygens_on_Si": 0.38, "share_of_its_oxygens_on_Hf": 0.54}, "Te": {"effective_coordination_number": 3.0, "oxygen_bond_angstrom": 1.885, "share_of_its_oxygens_on_Si": 0.17, "share_of_its_oxygens_on_Hf": 0.5}}, "Si_O_Si_bridges": 44, "oxygens_on_one_Si": 8, "O_O_bonds": 0}, "structure_from_the_learned_potentials": {"cell_angstrom": [10.5, 10.5, 29.0], "elements": "O O O O Si O Si O O O O O Si O O Si Si Si O Si Si O O O Si O Si O O Si O O O Si O O O O O Si Si O O Si O O O O O Si Si O O O O O O Si Si O Si O O O Si Si O O Si O O Si O O Hf Hf O O O O O O O O O Hf Hf O Hf O Hf Hf Hf Hf O O Hf O Hf O O O O O O O O Hf Hf O Hf Hf Hf O O O Hf O O O O O O Hf O Hf O O O O O O Hf Hf O O O Hf O O O O Hf Hf Sr Te Sr O O O Sr Te O O O Sr O O Sr O O Sr", "tags": "101100001101111010111001000011101101111100010001011101000000111001010010112112121122211212111222212212111212222211222221211211111212212111122212111111111111111111", "positions_angstrom": [[2.261, 9.688, 12.012], [8.443, 6.073, 7.682], [6.947, 4.368, 12.322], [6.199, 10.332, 12.262], [9.724, 2.888, 8.164], [2.887, 0.908, 7.868], [4.263, 3.494, 6.836], [10.034, 6.24, 5.672], [0.944, 9.26, 9.843], [0.865, 3.594, 14.222], [4.219, 4.968, 6.169], [9.193, 6.409, 10.358], [3.066, 2.012, 9.17], [3.081, 7.81, 10.391], [10.34, 5.381, 12.607], [7.697, 0.242, 5.693], [1.199, 4.944, 13.384], [8.454, 5.959, 6.049], [6.714, 2.057, 10.903], [2.399, 4.495, 10.627], [6.88, 4.558, 14.059], [3.634, 6.554, 8.031], [2.22, 6.694, 5.866], [8.68, 0.339, 11.295], [1.938, 1.7, 6.782], [7.77, 4.581, 5.459], [6.352, 8.117, 5.953], [4.83, 7.526, 5.809], [7.613, 4.439, 9.803], [7.061, 0.368, 11.047], [6.169, 6.021, 14.19], [3.028, 2.708, 6.08], [8.915, 8.805, 8.874], [8.817, 5.39, 9.143], [8.655, 2.882, 6.976], [9.399, 1.795, 9.308], [2.626, 1.447, 13.134], [3.907, 5.249, 10.39], [2.051, 3.08, 9.944], [9.669, 1.56, 10.897], [7.491, 9.409, 8.336], [9.236, 10.458, 5.25], [0.541, 7.594, 7.767], [1.749, 8.529, 11.034], [6.641, 9.567, 5.221], [3.904, 3.24, 8.428], [10.012, 4.357, 8.798], [6.746, 9.991, 9.677], [6.643, 8.289, 7.536], [3.115, 6.43, 9.533], [7.597, 3.452, 11.135], [0.675, 1.205, 11.295], [7.672, 0.173, 7.328], [0.688, 7.594, 11.766], [0.144, 10.117, 7.535], [0.609, 8.67, 5.366], [5.844, 3.1, 6.665], [0.024, 8.908, 8.615], [0.727, 7.261, 6.167], [7.322, 1.73, 5.141], [9.807, 6.732, 11.891], [2.23, 4.438, 12.215], [1.661, 5.696, 9.768], [1.306, 0.767, 5.61], [0.179, 10.134, 5.904], [2.184, 0.815, 11.765], [0.671, 2.4, 7.582], [8.654, 7.403, 12.761], [3.73, 6.478, 6.433], [7.495, 7.1, 5.407], [3.327, 1.094, 10.519], [7.357, 3.101, 6.048], [9.792, 5.381, 20.181], [9.752, 3.619, 18.23], [7.457, 7.125, 23.431], [0.654, 1.951, 18.599], [1.71, 3.939, 18.774], [8.605, 1.875, 23.858], [7.309, 1.862, 20.148], [8.931, 3.626, 22.046], [4.562, 1.781, 20.284], [6.272, 8.971, 16.069], [3.355, 5.371, 23.856], [0.957, 3.622, 21.853], [0.918, 8.874, 23.811], [3.192, 0.053, 19.664], [1.789, 7.045, 16.078], [8.606, 8.873, 23.859], [8.334, 3.603, 19.683], [6.206, 3.627, 21.846], [5.999, 8.895, 18.306], [5.852, 1.787, 18.723], [3.428, 7.239, 19.624], [7.457, 3.625, 23.432], [3.361, 8.878, 23.855], [6.165, 8.876, 23.8], [4.797, 8.877, 22.325], [4.48, 3.274, 18.231], [10.049, 8.875, 22.336], [3.36, 1.875, 23.855], [9.353, 1.629, 14.867], [3.676, 3.625, 22.038], [7.328, 7.339, 17.871], [0.245, 5.762, 16.397], [4.599, 0.128, 18.212], [3.681, 7.126, 22.046], [9.801, 0.233, 18.269], [4.796, 1.877, 22.325], [7.46, 0.124, 23.432], [0.916, 1.876, 23.813], [10.048, 1.876, 22.338], [2.21, 3.624, 23.436], [8.44, 0.148, 19.8], [7.297, 8.888, 19.888], [8.929, 7.128, 22.04], [6.16, 5.376, 23.803], [2.21, 7.125, 23.436], [6.207, 7.124, 21.844], [0.959, 7.128, 21.852], [7.317, 5.335, 19.647], [3.68, 0.128, 22.039], [4.07, 5.383, 20.165], [9.893, 7.252, 18.388], [2.215, 0.125, 23.437], [1.822, 0.186, 18.081], [8.331, 7.101, 19.683], [9.801, 1.897, 20.199], [2.066, 8.789, 19.703], [2.079, 6.624, 18.09], [0.912, 5.379, 23.804], [3.351, 8.463, 15.582], [8.603, 5.378, 23.855], [4.794, 5.375, 22.327], [3.331, 3.49, 19.812], [6.164, 1.878, 23.799], [4.582, 8.894, 20.164], [2.138, 1.784, 19.979], [0.356, 5.378, 18.396], [9.789, 9.0, 20.206], [8.933, 0.125, 22.046], [0.959, 0.124, 21.856], [6.208, 0.124, 21.846], [0.463, 9.067, 18.458], [10.044, 5.378, 22.331], [4.932, 1.913, 12.917], [10.038, 3.219, 15.585], [5.862, 5.236, 17.671], [4.682, 0.354, 14.895], [8.318, 4.731, 14.761], [7.124, 0.232, 18.104], [2.029, 0.378, 15.474], [4.951, 9.011, 14.731], [7.15, 3.124, 17.93], [0.934, 2.224, 16.566], [0.684, 8.629, 16.362], [8.579, 7.01, 15.553], [1.864, 6.128, 14.262], [9.089, 2.945, 11.556], [6.458, 7.023, 12.023], [6.127, 3.22, 14.563], [4.631, 7.38, 18.092], [7.191, 1.279, 15.76]]}, "structure_after_r2SCAN": {"cell_angstrom": [10.5, 10.5, 29.0], "elements": "O O O O Si O Si O O O O O Si O O Si Si Si O Si Si O O O Si O Si O O Si O O O Si O O O O O Si Si O O Si O O O O O Si Si O O O O O O Si Si O Si O O O Si Si O O Si O O Si O O Hf Hf O O O O O O O O O Hf Hf O Hf O Hf Hf Hf Hf O O Hf O Hf O O O O O O O O Hf Hf O Hf Hf Hf O O O Hf O O O O O O Hf O Hf O O O O O O Hf Hf O O O Hf O O O O Hf Hf Sr Te Sr O O O Sr Te O O O Sr O O Sr O O Sr", "tags": "101100001101111010111001000011101101111100010001011101000000111001010010112112121122211212111222212212111212222211222221211211111212212111122212111111111111111111", "positions_angstrom": [[2.25, 9.693, 11.997], [8.443, 6.073, 7.682], [6.814, 4.229, 12.231], [6.197, 10.392, 12.252], [9.724, 2.888, 8.164], [2.887, 0.908, 7.868], [4.263, 3.494, 6.836], [10.034, 6.24, 5.672], [0.962, 9.258, 9.821], [0.718, 3.416, 13.943], [4.219, 4.968, 6.169], [9.185, 6.44, 10.289], [3.055, 2.002, 9.151], [3.028, 7.776, 10.414], [10.329, 5.341, 12.436], [7.697, 0.242, 5.693], [1.142, 4.789, 13.22], [8.454, 5.959, 6.049], [6.698, 2.008, 10.744], [2.346, 4.447, 10.511], [6.734, 4.419, 13.982], [3.634, 6.554, 8.031], [2.22, 6.694, 5.866], [8.664, 0.298, 11.238], [1.938, 1.7, 6.782], [7.77, 4.581, 5.459], [6.352, 8.117, 5.953], [4.83, 7.526, 5.809], [7.598, 4.436, 9.764], [7.046, 0.35, 11.007], [5.831, 5.771, 14.055], [3.028, 2.708, 6.08], [8.916, 8.81, 8.857], [8.81, 5.383, 9.131], [8.655, 2.882, 6.976], [9.382, 1.785, 9.28], [2.564, 1.464, 13.102], [3.859, 5.212, 10.325], [1.97, 3.056, 9.797], [9.636, 1.536, 10.875], [7.491, 9.409, 8.336], [9.236, 10.458, 5.25], [0.541, 7.594, 7.767], [1.705, 8.524, 11.05], [6.641, 9.567, 5.221], [3.904, 3.24, 8.428], [10.012, 4.357, 8.798], [6.714, 9.952, 9.658], [6.643, 8.289, 7.536], [3.074, 6.426, 9.52], [7.55, 3.392, 11.056], [0.649, 1.185, 11.232], [7.672, 0.173, 7.328], [0.588, 7.654, 11.772], [0.144, 10.117, 7.535], [0.609, 8.67, 5.366], [5.844, 3.1, 6.665], [0.024, 8.908, 8.615], [0.727, 7.261, 6.167], [7.322, 1.73, 5.141], [9.741, 6.719, 11.846], [2.183, 4.267, 12.069], [1.621, 5.687, 9.699], [1.306, 0.767, 5.61], [0.179, 10.134, 5.904], [2.14, 0.82, 11.748], [0.671, 2.4, 7.582], [8.535, 7.298, 12.697], [3.73, 6.478, 6.433], [7.495, 7.1, 5.407], [3.309, 1.131, 10.518], [7.357, 3.101, 6.048], [9.624, 5.131, 19.774], [9.597, 3.346, 17.848], [7.303, 6.84, 23.013], [0.488, 1.683, 18.241], [1.564, 3.645, 18.344], [8.45, 1.59, 23.44], [7.133, 1.567, 19.738], [8.777, 3.342, 21.628], [4.41, 1.507, 19.858], [6.184, 8.739, 15.67], [3.2, 5.086, 23.438], [0.803, 3.337, 21.435], [0.764, 8.59, 23.393], [3.044, -0.207, 19.29], [1.791, 6.811, 15.835], [8.452, 8.588, 23.441], [8.151, 3.312, 19.283], [6.051, 3.342, 21.428], [5.818, 8.613, 17.934], [5.692, 1.508, 18.297], [3.292, 6.964, 19.268], [7.303, 3.34, 23.014], [3.206, 8.594, 23.437], [6.01, 8.592, 23.382], [4.642, 8.592, 21.907], [4.316, 2.986, 17.798], [9.894, 8.591, 21.918], [3.205, 1.591, 23.437], [9.168, 1.489, 14.362], [3.522, 3.34, 21.62], [7.123, 7.063, 17.506], [0.233, 5.498, 16.028], [4.412, -0.148, 17.792], [3.526, 6.841, 21.628], [9.632, -0.081, 17.872], [4.642, 1.592, 21.907], [7.306, -0.161, 23.014], [0.761, 1.592, 23.395], [9.894, 1.591, 21.92], [2.056, 3.339, 23.018], [8.264, -0.143, 19.404], [7.132, 8.607, 19.503], [8.775, 6.843, 21.622], [6.006, 5.091, 23.385], [2.056, 6.84, 23.018], [6.052, 6.839, 21.426], [0.805, 6.843, 21.434], [7.151, 5.047, 19.229], [3.526, -0.157, 21.621], [3.931, 5.098, 19.754], [9.679, 6.976, 17.932], [2.06, -0.16, 23.019], [1.647, -0.079, 17.738], [8.159, 6.815, 19.303], [9.632, 1.607, 19.788], [1.933, 8.528, 19.345], [1.892, 6.355, 17.84], [0.758, 5.095, 23.386], [3.274, 8.275, 15.213], [8.448, 5.093, 23.437], [4.639, 5.09, 21.909], [3.187, 3.217, 19.392], [6.01, 1.593, 23.381], [4.455, 8.62, 19.744], [1.985, 1.523, 19.594], [0.198, 5.09, 18.016], [9.627, 8.689, 19.804], [8.778, -0.16, 21.628], [0.804, -0.161, 21.438], [6.053, -0.16, 21.428], [0.318, 8.776, 18.121], [9.89, 5.094, 21.913], [4.846, 1.908, 12.809], [9.877, 2.961, 15.239], [5.728, 4.953, 17.2], [4.598, 0.136, 14.593], [8.163, 4.739, 14.606], [6.957, -0.07, 17.708], [2.082, 0.13, 15.302], [4.862, 8.809, 14.357], [7.015, 2.834, 17.541], [0.702, 1.907, 16.173], [0.611, 8.34, 16.031], [8.636, 6.944, 15.478], [1.933, 5.92, 14.035], [9.039, 2.919, 11.51], [6.333, 6.744, 11.98], [6.076, 3.037, 14.486], [4.414, 7.107, 17.656], [7.117, 0.892, 15.385]]}, "run_times": ["melt and quench of 2 cells with the learned potential PET-MAD, 64 runs (162 atoms): 2,706 to 5,179 s each on 4 vCPUs (AMD EPYC, Intel Xeon).", "r²SCAN relaxation, 128 runs (162 atoms): 121 to 1,333 s each on 16 vCPUs (AMD EPYC, Intel Xeon).", "HSE06 single point, 4 runs (162 atoms): 609 to 1,243 s each on 16 vCPUs (AMD EPYC, Intel Xeon)."]}